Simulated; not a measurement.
{"molecule": "CoCl3", "what": "How cobalt trichloride ionises, takes up an electron and breaks into ions, in the gas", "formula": "Cl3Co", "about": "Each species is calculated as one molecule in vacuum, in its lowest form found. Molecules are chosen to fill series, and some have never been made.", "series": ["The ions of MCl3, in the gas", "The ions of CoCl2X, in the gas", "The ions of CoX3, in the gas", "The ions of CoH₃₋ₙClₙ, in the gas", "The ions of CoF₃₋ₙClₙ, in the gas", "The ions of CoClₙ, in the gas", "The ions of CoCl₃₋ₙBrₙ, in the gas", "Ions by the loss of Cl from MCl3, in the gas", "Ions by the loss of Cl from CoCl2X, in the gas", "Ions by the loss of X from CoCl2X, in the gas", "Ions by the loss of X from CoX3, in the gas", "Ions by the loss of Cl from CoH₃₋ₙClₙ, in the gas", "Ions by the loss of Cl from CoF₃₋ₙClₙ, in the gas", "Ions by the loss of Cl from CoClₙ, in the gas", "Ions by the loss of Cl from CoCl₃₋ₙBrₙ, in the gas"], "method": {"program": "PySCF 2.15.1, with density fitting. Our own code converges most of its orbitals, by direct minimisation, moves the atoms, and does some of its sums in a faster order.", "structures": "Relaxed in ωB97X-D3(BJ) and def2-TZVP (def2-SVP on C and H past 12 atoms), with core potentials beyond Kr, and with diffuse s and p functions for an anion. Differences of its forces gave the harmonic vibrations. Hirshfeld's charges and spins rest on spherical, spin-restricted Hartree–Fock atoms in their ground configurations, with fractional fillings.", "search": "A neutral's shapes, conformers and spins were searched with the learned potential OrbMol-v2, and then with DFT. Each ion was relaxed in its likely spins, first in def2-SVP, from the neutral's structure, from forms that the potential proposed and, with up to 8 atoms, from stretched and bent ones. It's the lowest form that any start reached, even if its bonds changed. Other isomers weren't searched for, and may lie lower.", "energies": "Differences of single points on those structures, with all electrons and scalar relativity (X2C), in x2c-TZVPPall with diffuse s, p and d functions (on H, x2c-TZVPall with a diffuse s). Each electronic state is the lowest found in ωB97X-D3(BJ), and the other methods start from it. Open shells are unrestricted, and so is a singlet where that was found to lower it. The main method is ωB97M-V, whose VV10 term is added after convergence, and B2GP-PLYP is a double hybrid. Each species has the spin that is lowest in ωB97M-V, unless all three other functionals put another lower. PBE0, and r²SCAN more so, tend to spread a hole or an extra electron too widely, which makes such ions too stable. An anion counts only if it holds its electron, in ωB97M-V and at its own structure, since the energy of one that doesn't depends on the basis.", "CCSD(T)": "On BHandHLYP's determinant of the same state, in x2c-QZVPPall with diffuse s to f functions (on H, x2c-TZVPPall with diffuse s and p). The empty orbitals are cut to the natural ones with fillings over about 10⁻⁴, and MP2 adds the rest. The valence is correlated, with the outer core of groups 1 to 12 and the filled d shell of groups 13 and 14. It isn't extrapolated to a complete basis.", "shared_terms": "Every method's value includes the same spin–orbit shift, from two-component X2C with Boettger's screening, in a split-valence basis, with 30% exact and 70% non-collinear Slater exchange, whose spin part is scaled where a transition metal's spin would otherwise change. In tests that scaling itself lowered a state by up to 0.14 eV (2% of an ionisation energy), and which states had it isn't recorded. The shift can also miss much of a degenerate level's lowering, which matters most in small radicals of heavy metals. Adiabatic values and thresholds are for 0 K, with the same unscaled zero-point energies. Vertical ones have none. An affinity is positive where the anion lies below the neutral.", "neutrals_whose_search_was_refined_in_PBE0-D3(BJ)_in_dft": ["CoCl3", "CoCl2"]}, "checks_against_measurements": ["On 24 measured vertical ionisation energies of transition metals' compounds (d⁰ and d¹⁰ halides and oxides, metallocenes and two carbonyls), ωB97M-V is off by a mean of 0.22 eV (2.3%), which passes the limit of 5% that was set beforehand, as do its trends. It had no case like this one, so this counts as unchecked.", "On 23 measured adiabatic ionisation energies of transition metals' compounds (small oxides, carbonyls, Cp compounds and three monofluorides), ωB97M-V is off by a mean of 0.22 eV (2.9%), which passes the limit of 5% that was set beforehand, as do its trends. It had no case like this one, so this counts as unchecked.", "On 36 measured adiabatic electron affinities of transition metals' compounds (mostly oxides and carbonyls, with only two halides), ωB97M-V is off by a mean of 0.20 eV (9.8%), which passes the limit of 12% that was set beforehand, as do its trends. It had no case like this one, so this counts as unchecked.", "On 14 measured vertical detachment energies (two thirds of them of metal halides' closed-shell anions), ωB97M-V is off by a mean of 0.13 eV (2.7%), but that is too few to judge. It gave no value for 1 more. Its mean signed error is -2.0%, and its largest is 0.22 eV. Its differences between related molecules are 17% off, and 5 of the 5 that are clearly not zero have the right sign. The other methods' mean errors are PBE0-D3(BJ) 11.1% on 14, r²SCAN-D4 15.0% on 14, B2GP-PLYP-D3(BJ) 5.4% on 14, CCSD(T) 1.2% on 14.", "On 16 measured thresholds of dissociative ionisation (of halomethanes, three hydrides and three carbonyls), ωB97M-V is off by a mean of 0.25 eV (2.1%), which passes the limit of 3% that was set beforehand, as do its trends. It had no case like this one, so this counts as unchecked.", "Vertical affinities and the other thresholds have no check of their own."], "check_of_the_search": "120 of these molecules, of up to 25 atoms, were drawn at random and calculated again from other starts, with twice the search. Of 63 main-group ones, 59 kept their ionisation energies and adiabatic affinity within 0.05 eV (about 0.5% of an ionisation energy), and in 1 a value changed by over 0.2 eV or only one search found the ion. Of 57 with a transition metal, 54 kept their ionisation energies and adiabatic affinity within 0.05 eV (about 0.5% of an ionisation energy), and in none a value changed by over 0.2 eV or only one search found the ion.", "check_in_a_second_code": "Psi4 1.11 repeated ωB97M-V's single points for 56 small molecules drawn at random, from its own first guess and with no search for the electronic state. Of 99 adiabatic ionisation energies and affinities, 88 agree within 0.02 eV (about 0.2% of an ionisation energy, or 1% of an affinity), and 9 differ by over 0.1 eV. In 8 of those Psi4's total energies are the higher, as they would be if it stopped in a higher state. The median difference is 0.3 meV. ", "doubts": ["Some of these results are doubtful; see the notes after them."], "ionisation": {"vertical_ionisation_energy": {"eV": {"ωB97M-V": 11.4, "PBE0-D3(BJ)": 11.08, "r²SCAN-D4": 10.67, "B2GP-PLYP-D3(BJ)": 11.5, "CCSD(T)": 11.28}, "agreement": "They agree on its sign, and span 0.83 eV (7% of ωB97M-V's).", "of_which_eV": {"spin–orbit": 0.0}}, "adiabatic_ionisation_energy": {"the_ion_is": "rearranged", "eV": {"ωB97M-V": 10.55, "PBE0-D3(BJ)": 10.81, "r²SCAN-D4": 11.45, "B2GP-PLYP-D3(BJ)": 10.74, "CCSD(T)": 10.87}, "agreement": "They agree on its sign, and span 0.90 eV (9% of ωB97M-V's).", "of_which_eV": {"zero-point": -0.02, "spin–orbit": 0.0}}, "the_ion's_relaxation_from_the_neutral's_structure_in_ωB97M-V_eV": -0.83, "the_orbital_that_is_emptied_in_ωB97M-V": {"percent_on": {"Co 3d": 92, "Co 4s": 5}, "rms_radius_Å": 0.8, "without_that_electron_it_is_a": "sextet"}, "notes": ["CoCl3⁺ has 1 new Cl–Cl contact at a bonding distance (2.00 Å).", "A spectrum is unlikely to show the adiabatic value, since that form is so unlike the neutral, and a barrier may lie between them.", "In the search's def2-SVP, the lowest form with the neutral's bonds is a sextet 0.6 eV higher, which may not be a minimum."]}, "attachment": {"vertical_electron_affinity": {"eV": {"ωB97M-V": 4.23, "PBE0-D3(BJ)": 3.96, "r²SCAN-D4": 3.51, "B2GP-PLYP-D3(BJ)": 4.14, "CCSD(T)": 4.09}, "agreement": "They agree on its sign, and span 0.72 eV (17% of ωB97M-V's).", "of_which_eV": {"spin–orbit": 0.01}}, "adiabatic_electron_affinity": {"eV": {"ωB97M-V": 4.62, "PBE0-D3(BJ)": 4.29, "r²SCAN-D4": 3.75, "B2GP-PLYP-D3(BJ)": 4.54, "CCSD(T)": 4.41}, "agreement": "They agree on its sign, and span 0.87 eV (19% of ωB97M-V's).", "of_which_eV": {"zero-point": 0.02, "spin–orbit": 0.01}}, "anion's_vertical_detachment_energy": {"eV": {"ωB97M-V": 5.04, "PBE0-D3(BJ)": 4.7, "r²SCAN-D4": 4.13, "B2GP-PLYP-D3(BJ)": 4.96, "CCSD(T)": 4.88}, "agreement": "They agree on its sign, and span 0.91 eV (18% of ωB97M-V's).", "of_which_eV": {"spin–orbit": 0.01}}, "the_ion's_relaxation_from_the_neutral's_structure_in_ωB97M-V_eV": -0.37, "the_extra_electron's_orbital_in_the_relaxed_anion_in_ωB97M-V": {"percent_on": {"Co 3d": 87, "Cl 3p": 13}, "rms_radius_Å": 1.1, "without_that_electron_it_is_a": "quintet"}}, "breaking": {"a_threshold_is": "The least energy that an electron has to bring, for two parts at rest in their lowest forms. An ion can appear later than that, since no barrier or rate of breaking is calculated, and attachment happens only at the molecule's resonances, which aren't calculated either. A negative threshold means that the step gives out energy. To break a bond into neutrals or an ion pair, an electron usually has to excite the molecule first, which can take several eV more than the energy given. Only the breaks that are listed were calculated, and another, such as one within a ligand or the loss of H2 or HX, may need less.", "breaks": [{"parts": [{"species": "CoCl2", "name": "cobalt dichloride", "spins": {"CoCl2": "quartet", "CoCl2⁺": "quintet", "CoCl2⁻": "triplet"}, "in_ωB97M-V_eV": {"adiabatic ionisation energy": 10.82, "adiabatic electron affinity": 2.53}}, {"species": "Cl", "name": "chlorine atom", "spins": {"Cl": "doublet", "Cl⁺": "triplet", "Cl⁻": "singlet"}, "in_ωB97M-V_eV": {"adiabatic ionisation energy": 12.99, "adiabatic electron affinity": 3.59}}], "thresholds": [{"bond dissociation energy at 0 K": "CoCl3 → CoCl2 + Cl", "eV": {"ωB97M-V": 1.61, "PBE0-D3(BJ)": 1.94, "r²SCAN-D4": 2.53, "B2GP-PLYP-D3(BJ)": 1.65, "CCSD(T)": 1.82}, "agreement": "They agree on its sign, and span 0.92 eV (57% of ωB97M-V's).", "of_which_eV": {"zero-point": -0.04, "spin–orbit": -0.04}}, {"dissociative ionisation": "e⁻ + CoCl3 → CoCl2⁺ + Cl + 2 e⁻", "eV": {"ωB97M-V": 12.43, "PBE0-D3(BJ)": 12.33, "r²SCAN-D4": 12.49, "B2GP-PLYP-D3(BJ)": 12.27, "CCSD(T)": 12.43}, "agreement": "They agree on its sign, and span 0.22 eV (2% of ωB97M-V's).", "of_which_eV": {"zero-point": -0.04, "spin–orbit": -0.04}, "dissociation_energy_of_CoCl3⁺_into_these_in_ωB97M-V_eV": 1.88}, {"dissociative ionisation": "e⁻ + CoCl3 → CoCl2 + Cl⁺ + 2 e⁻", "eV": {"ωB97M-V": 14.59, "PBE0-D3(BJ)": 14.91, "r²SCAN-D4": 15.56, "B2GP-PLYP-D3(BJ)": 14.53, "CCSD(T)": 14.72}, "agreement": "They agree on its sign, and span 1.03 eV (7% of ωB97M-V's).", "of_which_eV": {"zero-point": -0.04, "spin–orbit": -0.02}, "dissociation_energy_of_CoCl3⁺_into_these_in_ωB97M-V_eV": 4.04}, {"dissociative attachment": "e⁻ + CoCl3 → CoCl2⁻ + Cl", "eV": {"ωB97M-V": -0.92, "PBE0-D3(BJ)": -0.48, "r²SCAN-D4": 0.01, "B2GP-PLYP-D3(BJ)": -1.05, "CCSD(T)": -0.66}, "agreement": "They leave its sign open, as one is within 0.05 eV of zero, and span 1.06 eV (115% of ωB97M-V's).", "of_which_eV": {"zero-point": -0.05, "spin–orbit": -0.05}, "dissociation_energy_of_CoCl3⁻_into_these_in_ωB97M-V_eV": 3.7}, {"dissociative attachment": "e⁻ + CoCl3 → CoCl2 + Cl⁻", "eV": {"ωB97M-V": -1.98, "PBE0-D3(BJ)": -1.58, "r²SCAN-D4": -1.04, "B2GP-PLYP-D3(BJ)": -1.86, "CCSD(T)": -1.7}, "agreement": "They agree on its sign, and span 0.94 eV (47% of ωB97M-V's).", "of_which_eV": {"zero-point": -0.04, "spin–orbit": 0.0}, "dissociation_energy_of_CoCl3⁻_into_these_in_ωB97M-V_eV": 2.64}, {"ion pair": "e⁻ + CoCl3 → CoCl2⁺ + Cl⁻ + e⁻", "eV": {"ωB97M-V": 8.84, "PBE0-D3(BJ)": 8.81, "r²SCAN-D4": 8.92, "B2GP-PLYP-D3(BJ)": 8.76, "CCSD(T)": 8.91}, "agreement": "They agree on its sign, and span 0.16 eV (2% of ωB97M-V's).", "of_which_eV": {"zero-point": -0.04, "spin–orbit": 0.0}}]}], "notes": ["In ωB97M-V the lowest dissociative ionisation here is e⁻ + CoCl3 → CoCl2⁺ + Cl + 2 e⁻, at 12.43 eV. It's the lowest in the other methods too.", "In ωB97M-V the lowest dissociative attachment here is e⁻ + CoCl3 → CoCl2 + Cl⁻, at -1.98 eV. It's the lowest in the other methods too."]}, "structures": [{"species": "CoCl3", "spin": "quintet", "⟨S²⟩_in_ωB97M-V": 6.02, "spins_relaxed": ["triplet", "quintet"], "in_ωB97X-D3(BJ)": {"parts": [{"part": "Co", "count": 1, "Hirshfeld_charge_e": 0.41, "Hirshfeld_spin": 2.92}, {"part": "Cl", "count": 3, "distances_Å": {"Co–Cl": 2.083}, "Hirshfeld_charge_e": -0.14, "Hirshfeld_spin": 0.36}], "angles_degrees": {"Cl–Co–Cl": [120]}, "zero_point_energy_eV": 0.103, "harmonic_wavenumbers_cm⁻¹": "109 110 110 377 476 476", "atoms_Å": "Co 0.000 0.000 0.000; Cl 0.428 1.235 -1.622; Cl 1.460 -0.376 1.438; Cl -1.890 -0.856 0.187"}}, {"species": "CoCl3⁺", "spin": "quartet", "⟨S²⟩_in_ωB97M-V": 3.76, "spins_relaxed": ["doublet", "quartet", "sextet"], "starts_relaxed": {"by the learned potential": 54, "by DFT": 21}, "in_ωB97X-D3(BJ)": {"parts": [{"part": "Co", "count": 1, "Hirshfeld_charge_e": 0.6, "Hirshfeld_spin": 2.72}, {"part": "Cl", "count": 1, "distances_Å": {"Co–Cl": 2.591}, "Hirshfeld_charge_e": 0.24, "Hirshfeld_spin": 0.04}, {"part": "Cl", "count": 1, "distances_Å": {"Co–Cl": 2.415}, "Hirshfeld_charge_e": 0.25, "Hirshfeld_spin": 0.03}, {"part": "Cl", "count": 1, "distances_Å": {"Co–Cl": 2.055}, "Hirshfeld_charge_e": -0.1, "Hirshfeld_spin": 0.21}], "angles_degrees": {"Cl–Co–Cl": [47, 136, 177]}, "zero_point_energy_eV": 0.084, "harmonic_wavenumbers_cm⁻¹": "8 48 66 171 493 567", "atoms_Å": "Co 0.000 0.000 0.000; Cl 1.652 1.680 -1.077; Cl 2.314 0.540 0.433; Cl -1.962 -0.540 -0.281"}}, {"species": "CoCl3⁻", "spin": "quartet", "⟨S²⟩_in_ωB97M-V": 3.76, "spins_relaxed": ["doublet", "quartet"], "starts_relaxed": {"by the learned potential": 26, "by DFT": 8}, "in_ωB97X-D3(BJ)": {"parts": [{"part": "Co", "count": 1, "Hirshfeld_charge_e": 0.25, "Hirshfeld_spin": 2.69}, {"part": "Cl", "count": 3, "distances_Å": {"Co–Cl": 2.22}, "Hirshfeld_charge_e": -0.42, "Hirshfeld_spin": 0.1}], "angles_degrees": {"Cl–Co–Cl": [120]}, "zero_point_energy_eV": 0.082, "harmonic_wavenumbers_cm⁻¹": "92 95 98 296 369 369", "atoms_Å": "Co 0.000 0.000 0.000; Cl 0.480 1.272 -1.755; Cl 1.577 -0.475 1.489; Cl -1.987 -0.980 0.142"}}], "notes_on_the_results": {"doubts": ["CCSD(T) is unsure, since its triples move it by 0.62 eV for e⁻ + CoCl3 → CoCl2 + Cl⁺ + 2 e⁻.", "In r²SCAN-D4, CoCl3⁺ slid away from the electronic state that it started in.", "In the reference determinant of B2GP-PLYP-D3(BJ), CoCl2⁻ is a mixture of spins (⟨S²⟩ is 2.17, against 2.00 for a pure triplet), which makes B2GP-PLYP-D3(BJ) less sure.", "The lowest state of CoCl3 at the anion's structure differs from the anion's by more than one electron's orbital, so a spectrum's first strong band may be another's.", "In r²SCAN-D4 the adiabatic ionisation energy is above the vertical one, by up to 0.81 eV in electronic energy, which a method's own lowest structures and states couldn't give. These are single points on ωB97X-D3(BJ)'s, so at least one of the two values is poor there."]}, "run_times": ["ωB97X-D3(BJ) relaxations of a neutral species, with its vibrations, and its single points in four functionals and with spin–orbit coupling, and its ions at that structure, its Hartree–Fock orbitals and its dipole in small fields, in PySCF, 3 runs (1 to 4 atoms): 20 to 1,265 s each on 4 vCPUs (AMD EPYC).", "CCSD(T) in a quadruple-zeta basis, in PySCF, 6 runs (4 atoms): 704 to 2,219 s each on 16 vCPUs (AMD EPYC).", "search over the ions' shapes, conformers and spins, with the learned potential OrbMol-v2, 2 runs (3 to 4 atoms): 22 to 34 s each on 4 vCPUs (AMD EPYC).", "ωB97X-D3(BJ) relaxations of a cation, with its vibrations, and its single points in four functionals and with spin–orbit coupling, in PySCF, 3 runs (1 to 4 atoms): 14 to 1,153 s each on 4 vCPUs (AMD EPYC).", "ωB97X-D3(BJ) relaxations of an anion, with its vibrations, and its single points in four functionals and with spin–orbit coupling, in PySCF, 3 runs (1 to 4 atoms): 13 to 655 s each on 4 vCPUs (AMD EPYC).", "CCSD(T) in a quadruple-zeta basis, in PySCF, 6 runs (3 atoms): 234 to 584 s each on 8 vCPUs (AMD EPYC, Intel Xeon).", "CCSD(T) in a quadruple-zeta basis, in PySCF, 3 runs (1 atoms): 6 to 10 s each on 4 vCPUs (AMD EPYC)."]}